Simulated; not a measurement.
{"material": "amorphous AlPrO₃ on GaN", "family": "amorphous insulators on GaN and silicon carbide", "design": {"channel": "GaN", "host": "Al", "guest": "Pr", "share": 0.5, "nitrogen": 0}, "what": "one cell of amorphous AlPrO₃", "formula": "Al21Pr21O63", "method": "Quenched from the melt with the learned potential PET-MAD, which also gave the vibrations, and relaxed with its cell in r²SCAN (our DFT code). The gap with vibrations is from one snapshot, so its difference from the gap at rest is noisy. A gap is at Γ. It passes over one filled level for every 20 anions, and up to as many empty ones that are spread over fewer than ten atoms. The optical permittivity is from r²SCAN in VASP.", "check_against_measurements": {"summary": "Barriers for holes were compared with 18 photoemission values from three groups, mostly of simple oxides on GaN. A change of insulator within one group's values was 0.63 eV off, against 1.03 eV for predicting no change, but among the metal oxides alone it was hardly better than predicting no change. Barriers for electrons failed the same check (1.6 eV off, no better than no change), and oxynitrides, the interface's own dipole and the other properties are unchecked.", "properties": {"barrier for holes": {"bar": "missed, with an error in a change of 0.63 eV, where 0.5 was allowed and predicting no change gives 1.03", "least_change_taken_as_resolved": "0.65 eV"}}, "failed": {"barrier for electrons": "an error in a change of 1.63 eV, against a bar of 0.50 and 1.60 for predicting no change"}}, "known_limit": "Against 12 measured cases on GaN and SiC, ten of this method's conduction edges were within about 0.8 eV, as often high as low. MgO's was about 3 eV too low, and that of an oxide of Al and Ti 1.5 eV too high. So a change in the barrier for electrons between insulators was no better than predicting none. Where our DFT code holds a lanthanide's 4f shell in the core, it uses pslibrary's PAW files with an added f projector. That projector was set by agreement with VASP, so a repeat in VASP isn't wholly independent.", "caveats": ["The learned potential treated Pr as La. DFT has Pr with its 4f shell in the core, so the edges leave out any 4f levels.", "By our own rule, a cell is partly crystallised if its cations' strongest Bragg peak is over half a perfect crystal's. Glassy ones have 0.15 to 0.4 of it, and some lie between.", "The hybrid's gaps of these glasses can miss those of real films by about 2 eV either way. Silica's is 9.9 eV against a measured 8.9 (Afanas'ev and Stesmans, 2000), and MgO's barriers on GaN are 2.3 eV for holes and 0.1 for electrons, against a measured 1.2 and 2.8 (Supardan and colleagues, 2019)."], "quench_ps": 13.8, "partly_crystallised": false, "density_g_cm3": 5.038, "optical_permittivity_zz": 3.516, "gap_ev": {"r2scan": 4.282, "hse06": 5.278, "dielectric_dependent_pbe0": 6.334, "dielectric_dependent_pbe0_with_vibrations": 6.005}, "cations": {"Al": {"anions_around": 4.286, "median_bond_angstrom": 1.782}, "Pr": {"anions_around": 7.333, "median_bond_angstrom": 2.512}}, "largest_force_left_ev_angstrom": 0.028, "structure_from_learned_potential": {"lattice_angstrom": [[11.568, 0.0, 0.0], [0.0, 11.568, 0.0], [0.0, 0.0, 11.568]], "sites_fractional": [["O", 0.3363, 0.1401, 0.0496], ["O", 0.3536, 0.5208, 0.3751], ["O", 0.5791, 0.6423, 0.2738], ["O", 0.536, 0.3356, 0.8019], ["O", 0.7317, 0.4905, 0.8323], ["O", 0.0278, 0.112, 0.0297], ["Pr", 0.6694, 0.9061, 0.5526], ["Pr", 0.1155, 0.4907, 0.9753], ["Pr", 0.9894, 0.4935, 0.2703], ["O", 0.1395, 0.1138, 0.4566], ["Al", 0.4155, 0.6564, 0.9452], ["O", 0.6098, 0.0675, 0.4272], ["O", 0.6481, 0.4577, 0.6127], ["Pr", 0.3753, 0.955, 0.0623], ["Pr", 0.4404, 0.3628, 0.0109], ["O", 0.5708, 0.9425, 0.9644], ["Al", 0.4267, 0.2987, 0.7027], ["Pr", 0.179, 0.2227, 0.1549], ["O", 0.5606, 0.9564, 0.7189], ["O", 0.7273, 0.7151, 0.6231], ["Al", 0.8832, 0.7522, 0.1812], ["Al", 0.3051, 0.4977, 0.2289], ["Al", 0.4967, 0.8985, 0.841], ["O", 0.9438, 0.4984, 0.666], ["O", 0.1877, 0.6054, 0.628], ["O", 0.4643, 0.7529, 0.83], ["Al", 0.9136, 0.7412, 0.9414], ["O", 0.004, 0.1088, 0.2753], ["O", 0.9336, 0.6939, 0.309], ["O", 0.3322, 0.9111, 0.5078], ["Al", 0.0062, 0.7685, 0.4199], ["O", 0.4869, 0.2206, 0.5878], ["O", 0.9787, 0.8693, 0.1517], ["O", 0.7567, 0.8582, 0.3819], ["Pr", 0.6817, 0.5811, 0.0602], ["O", 0.2394, 0.342, 0.9803], ["Al", 0.0213, 0.9593, 0.0328], ["O", 0.1069, 0.3179, 0.3403], ["O", 0.336, 0.4039, 0.6408], ["Al", 0.6548, 0.859, 0.072], ["O", 0.9778, 0.718, 0.566], ["O", 0.9502, 0.8931, 0.9144], ["O", 0.7346, 0.7673, 0.1783], ["Pr", 0.3164, 0.7182, 0.4692], ["Al", 0.6694, 0.377, 0.7437], ["Al", 0.1054, 0.007, 0.3436], ["Al", 0.3146, 0.5458, 0.6928], ["O", 0.1694, 0.9323, 0.0027], ["O", 0.7486, 0.7809, 0.9507], ["O", 0.3038, 0.5815, 0.8428], ["Pr", 0.2853, 0.3215, 0.4368], ["O", 0.7566, 0.2172, 0.2396], ["Al", 0.4612, 0.6838, 0.1836], ["Pr", 0.5969, 0.6297, 0.7445], ["O", 0.8956, 0.643, 0.0714], ["O", 0.4016, 0.5543, 0.1263], ["O", 0.3098, 0.7499, 0.0094], ["O", 0.146, 0.7295, 0.3785], ["O", 0.5387, 0.7993, 0.432], ["O", 0.5762, 0.9064, 0.2118], ["O", 0.0198, 0.1843, 0.7585], ["O", 0.331, 0.1998, 0.7633], ["Pr", 0.3663, 0.0361, 0.6526], ["Al", 0.8782, 0.5141, 0.7991], ["O", 0.7658, 0.99, 0.0791], ["O", 0.358, 0.9596, 0.8547], ["O", 0.0717, 0.696, 0.9489], ["O", 0.8542, 0.9058, 0.6776], ["Pr", 0.872, 0.2351, 0.0748], ["O", 0.434, 0.612, 0.615], ["Al", 0.6815, 0.3458, 0.2634], ["Pr", 0.5515, 0.5295, 0.447], ["O", 0.6261, 0.3932, 0.1284], ["Pr", 0.1882, 0.1312, 0.8768], ["O", 0.02, 0.3615, 0.1133], ["O", 0.5815, 0.3294, 0.3819], ["O", 0.7819, 0.4452, 0.3261], ["Pr", 0.0107, 0.0382, 0.6166], ["Pr", 0.8405, 0.3871, 0.5224], ["O", 0.1693, 0.9866, 0.7212], ["O", 0.5222, 0.5441, 0.9317], ["Al", 0.0279, 0.2026, 0.3941], ["O", 0.5351, 0.7342, 0.0603], ["Pr", 0.1713, 0.7635, 0.1669], ["O", 0.918, 0.2051, 0.4936], ["O", 0.8156, 0.1803, 0.8974], ["O", 0.2198, 0.9756, 0.2511], ["O", 0.7921, 0.2984, 0.7035], ["O", 0.8931, 0.6705, 0.8019], ["Al", 0.8659, 0.7525, 0.6691], ["Al", 0.0452, 0.5765, 0.5833], ["Pr", 0.7675, 0.9849, 0.8749], ["Al", 0.9017, 0.2646, 0.8041], ["O", 0.3948, 0.1656, 0.3866], ["Al", 0.5339, 0.1974, 0.4452], ["Pr", 0.4229, 0.9679, 0.3426], ["O", 0.9445, 0.3989, 0.8775], ["O", 0.018, 0.4938, 0.4618], ["O", 0.3194, 0.3483, 0.2234], ["Pr", 0.7867, 0.0229, 0.2749], ["Al", 0.6387, 0.789, 0.3071], ["O", 0.0105, 0.9195, 0.4245], ["Pr", 0.1993, 0.8014, 0.8423], ["O", 0.1705, 0.553, 0.1795], ["O", 0.3601, 0.771, 0.2533]]}, "structure_after_r2scan": {"lattice_angstrom": [[11.109, -0.395, -0.121], [-0.395, 11.413, -0.235], [-0.121, -0.235, 11.806]], "sites_fractional": [["O", 0.3408, 0.1498, 0.0451], ["O", 0.3667, 0.5275, 0.3738], ["O", 0.5905, 0.6389, 0.256], ["O", 0.5316, 0.3344, 0.8004], ["O", 0.7485, 0.4904, 0.8491], ["O", 0.0215, 0.1107, 0.0276], ["Pr", 0.6412, 0.9024, 0.5507], ["Pr", 0.1196, 0.4888, 0.9829], ["Pr", 0.9865, 0.4845, 0.2807], ["O", 0.1565, 0.1226, 0.4562], ["Al", 0.4049, 0.6507, 0.9469], ["O", 0.6266, 0.0736, 0.4382], ["O", 0.6546, 0.4622, 0.6276], ["Pr", 0.3735, 0.9634, 0.0599], ["Pr", 0.4354, 0.3497, 0.0176], ["O", 0.5732, 0.9534, 0.974], ["Al", 0.4162, 0.3038, 0.6978], ["Pr", 0.1668, 0.2279, 0.1541], ["O", 0.582, 0.9503, 0.7396], ["O", 0.7034, 0.7069, 0.5856], ["Al", 0.8912, 0.7565, 0.1718], ["Al", 0.3089, 0.4961, 0.2322], ["Al", 0.5001, 0.8926, 0.8506], ["O", 0.9413, 0.509, 0.6673], ["O", 0.1938, 0.6259, 0.6305], ["O", 0.4596, 0.7453, 0.8369], ["Al", 0.884, 0.7342, 0.9195], ["O", 0.0132, 0.1111, 0.2774], ["O", 0.9475, 0.6928, 0.2911], ["O", 0.3975, 0.9101, 0.5227], ["Al", 0.0057, 0.7713, 0.4164], ["O", 0.4668, 0.2169, 0.5808], ["O", 0.9942, 0.8763, 0.1566], ["O", 0.7639, 0.8615, 0.3914], ["Pr", 0.6736, 0.5823, 0.0646], ["O", 0.2226, 0.3269, 0.9782], ["Al", 0.0184, 0.9576, 0.0352], ["O", 0.1226, 0.326, 0.3414], ["O", 0.3286, 0.4065, 0.6331], ["Al", 0.6591, 0.8701, 0.0734], ["O", 0.9699, 0.7204, 0.5551], ["O", 0.9555, 0.8781, 0.9126], ["O", 0.7421, 0.7815, 0.1739], ["Pr", 0.3322, 0.7101, 0.4763], ["Al", 0.6743, 0.3791, 0.7519], ["Al", 0.1138, 0.0123, 0.3417], ["Al", 0.3149, 0.5502, 0.693], ["O", 0.1699, 0.9362, 0.9976], ["O", 0.7296, 0.782, 0.9467], ["O", 0.2894, 0.5701, 0.8418], ["Pr", 0.3161, 0.3219, 0.4302], ["O", 0.7597, 0.2292, 0.2566], ["Al", 0.4613, 0.6828, 0.1823], ["Pr", 0.6161, 0.633, 0.763], ["O", 0.8925, 0.6552, 0.0556], ["O", 0.3947, 0.5506, 0.1185], ["O", 0.2789, 0.7299, 0.0091], ["O", 0.1542, 0.7406, 0.3913], ["O", 0.542, 0.7717, 0.418], ["O", 0.5889, 0.9161, 0.2203], ["O", 0.9961, 0.1565, 0.7677], ["O", 0.3148, 0.2037, 0.7587], ["Pr", 0.3683, 0.0315, 0.6734], ["Al", 0.9045, 0.5271, 0.8083], ["O", 0.7839, 0.0014, 0.083], ["O", 0.3586, 0.9521, 0.8572], ["O", 0.0157, 0.6379, 0.8769], ["O", 0.8408, 0.9105, 0.6616], ["Pr", 0.8485, 0.217, 0.0773], ["O", 0.4444, 0.6187, 0.6235], ["Al", 0.6781, 0.3548, 0.2753], ["Pr", 0.5894, 0.562, 0.4605], ["O", 0.63, 0.3887, 0.1356], ["Pr", 0.1779, 0.128, 0.8793], ["O", 0.0059, 0.3574, 0.1196], ["O", 0.5859, 0.3383, 0.4], ["O", 0.776, 0.467, 0.3462], ["Pr", 0.0095, 0.0361, 0.6074], ["Pr", 0.8355, 0.3797, 0.5298], ["O", 0.1657, 0.9667, 0.7148], ["O", 0.5183, 0.5435, 0.9322], ["Al", 0.0419, 0.2092, 0.3993], ["O", 0.5238, 0.7434, 0.0619], ["Pr", 0.1701, 0.7605, 0.1879], ["O", 0.9234, 0.1994, 0.4901], ["O", 0.791, 0.1843, 0.8951], ["O", 0.2298, 0.9729, 0.2534], ["O", 0.7868, 0.2909, 0.7017], ["O", 0.8366, 0.6908, 0.7738], ["Al", 0.8459, 0.7551, 0.6416], ["Al", 0.0447, 0.5848, 0.5834], ["Pr", 0.7734, 0.9839, 0.8623], ["Al", 0.8938, 0.2599, 0.806], ["O", 0.4124, 0.1614, 0.3634], ["Al", 0.5421, 0.1976, 0.45], ["Pr", 0.4292, 0.9638, 0.3426], ["O", 0.9621, 0.3941, 0.8662], ["O", 0.0168, 0.488, 0.4686], ["O", 0.3323, 0.3484, 0.2149], ["Pr", 0.7928, 0.0324, 0.2946], ["Al", 0.6495, 0.789, 0.302], ["O", 0.0124, 0.9243, 0.4187], ["Pr", 0.1793, 0.792, 0.8431], ["O", 0.1687, 0.5512, 0.1913], ["O", 0.3642, 0.7694, 0.2549]]}, "run_times": ["r²SCAN and HSE06 on the channel's crystal in our DFT code (4 atoms): 11 s on 16 vCPUs (Intel Xeon).", "melt, quench and vibrations of the glass with PET-MAD, 6 runs (105 atoms): 2,364 to 2,852 s each on 4 vCPUs (AMD EPYC).", "r²SCAN relaxation of the glass in our DFT code, 6 runs (105 atoms): 169 to 544 s each on 16 vCPUs (AMD EPYC, Intel Xeon).", "levels of the glass in our DFT code, once with HSE06 and twice with dielectric-dependent PBE0, 6 runs (105 atoms): 219 to 388 s each on 16 vCPUs (AMD EPYC, Intel Xeon).", "melt and quench of the insulator on the channel with PET-MAD, 10 runs (287 atoms): 697 to 2,554 s each on 16 vCPUs (AMD EPYC, Intel Xeon).", "r²SCAN relaxation of the stack in our DFT code, 10 runs (377 atoms): 409 to 869 s each on 16 vCPUs (AMD EPYC)."]}